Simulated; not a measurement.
{"formula": "CaGaGe", "space_group": "P6_3/mmc", "property": "surface energy and work function", "of": {"face": "(1 0 -1 4)", "termination": "Ga, with Ge at 0.15 Å, Ge at 0.46 Å, Ga at 0.60 Å and 4 Ca at 0.77 Å beneath it as cut"}, "method": {"name": "r²SCAN on a slab", "program": "dft", "known_error": "In our r²SCAN tests, work functions were 0.2 eV too low on average and up to 0.7 (37 faces of 16 crystals), and five elements' mean surface energies within 21% of measurement; compounds' are untested."}, "notes": ["The surface stress is rough: in our test on one face of a metal, it went from 0.8 to 1.9 N/m with the mesh and the thickness.", "The cut breaks 12.6 Ca–Ge (3.10 to 3.43 Å), 6.3 Ca–Ga (2.96 Å) and 4.2 Ga–Ge (2.52 Å) bonds per nm², besides 6.3 Ca–Ga (3.59 Å) contacts, for the two new faces together.", "The slab is bare and stoichiometric. A learned potential (PET-OMat) chose its cut and starting positions, from which r²SCAN relaxed it. A reconstruction may have been missed, and no other thickness was tried."], "caution": "The crystal's structure or ground state is in some doubt; see the notes after the results.", "structure": {"cell": {"a": 4.186, "c": 17.503}, "sites": [["Ca", "2a", 0, 0, 0], ["Ca", "2b", 0, 0, 0.25], ["Ga", "4f", "1/3", "2/3", 0.152], ["Ge", "4f", "1/3", "2/3", 0.6113]], "relaxed_in": "r²SCAN", "starting_structure": "a measured one from the Crystallography Open Database", "slab": {"atoms": 48, "thickness_A": 11.2, "surface_cell": {"a": 4.19, "b": 22.73, "gamma": 90.0}}}, "values": {"surface_energy_J_per_m2": 0.68, "work_function_eV": 3.85, "tensile_surface_stress_averaged_over_directions_N_per_m": 1.1, "outer_atoms_move_out_from_slab_middle_A": {"Ga": -0.33}}, "ground_state": {"method": "r²SCAN", "program": "dft", "energy_above_hull_meV_per_atom": 0, "magnetic_order": "none"}, "notes_on_the_results": {"notes": ["The remaining notes are on the crystal's structure and ground state.", "Learned potentials relaxed some other structures of this formula and put them higher, and DFT didn't calculate them, so one may still be lower."]}, "run_times": {"this_property": ["The learned potential PET-OMat, first guess at the structure, which DFT may not use (12 atoms): 7 s on 4 vCPUs (AMD EPYC).", "The learned potential PET-OMat, screening and relaxations of candidate slabs, 3 runs (at most 112 atoms): from 31 s (1 face) to 5.2 min (14 faces) on 16 vCPUs (AMD EPYC), summing to 6.5 min.", "r²SCAN relaxation in a fixed cell, 5 runs (cell with vacuum): from 15 s (12 atoms, 81 k-points, 5 steps) to 1.9 min (48 atoms, 18 k-points, 6 steps) on 16 vCPUs (AMD EPYC), summing to 5.0 min.", "r²SCAN single point, 7 runs: from 39 s (24 atoms, 416 k-points) to 1.9 min (36 atoms, 52 k-points, cell with vacuum) on 16 vCPUs (AMD EPYC), summing to 7.3 min.", "r²SCAN single point, 2 runs (12 atoms): 28 s (676 k-points) and 40 s (169 k-points, cell with vacuum) on 4 vCPUs (AMD EPYC).", "r²SCAN single point with band energies (24 atoms, 104 k-points, bands at 26 k-points, cell with vacuum): 59 s on 16 vCPUs (AMD EPYC).", "Together these used 5.4 vCPU-hours.", "These runs were for 5 cuts of its faces together."]}}